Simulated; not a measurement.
{"formula": "Hf2ZrNiRh2Al3", "space_group": "Amm2", "property": "Bader charges", "method": {"name": "r²SCAN, with Bader's analysis of the density", "program": "our DFT code", "known_error": "In our tests on over 100 crystals, our DFT code's and VASP's mean charges of an element differed by 0.01 e in the median, and by about 0.3 e at most, in perchlorates, where our DFT code's match a calculation with all the electrons."}, "notes": ["A Bader charge is not an oxidation state: in a salt it's usually smaller, and in an alloy it also counts how the atoms share the space.", "Our own script averages the atoms' charges, and gives any maximum of the density on a bond between two like atoms of a non-metal or metalloid to those atoms.", "Electrons between the atoms, as in an electride, count as an atom's unless the density has a maximum there.", "The values leave out spin–orbit coupling."], "structure": {"cell": {"a": 3.425, "b": 12.27, "c": 7.055}, "sites": [["Hf", "4d", 0, 0.2022, 0], ["Zr", "2a", 0, 0, 0.3927], ["Ni", "2a", 0, 0, 0.7995], ["Rh", "4e", 0.5, 0.1679, 0.2975], ["Al", "2b", 0.5, 0, 0.0438], ["Al", "4e", 0.5, 0.1234, 0.6757]], "relaxed_in": "r²SCAN", "starting_structure": "a calculated one from the Open Quantum Materials Database"}, "values": {"mean_charges_e": {"Hf": 1.6, "Zr": 1.57, "Ni": -3.05, "Rh": -2.59, "Al": 1.15}, "mean_basin_volumes_Å3": {"Hf": 13.9, "Zr": 13.9, "Ni": 24.6, "Rh": 25.7, "Al": 10.2}}, "ground_state": {"method": "r²SCAN", "program": "our DFT code", "energy_above_hull_meV_per_atom": 1, "magnetic_order": "none"}, "run_times": {"this_property": ["Our DFT code, r²SCAN single point with Bader charges (9 atoms, 600 k-points): 85 s on 4 vCPUs (Intel Xeon)."]}}